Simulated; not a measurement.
{"formula": "Sn", "space_group": "Fd-3m", "property": "relaxed structure and formation energy", "method": {"name": "r²SCAN", "program": "dft", "known_error": "On elements in our tests, it missed measured volumes by 1.5% on average."}, "notes": ["A learned potential took the relaxation's first steps, and DFT finished it. No distortion of lower symmetry was looked for, except any that an order of spins or orbitals brings, so the crystal may be unstable against one.", "The values with spin–orbit coupling rest on a further run, with no atom moved. All the others leave it out.", "The hull is built from a list of measured and predicted phases of these elements, in the same method. Most of those were relaxed by a learned potential and then loosely by DFT, which in a few left the potential's cell as it was.", "The formation energy is relative to grey Sn.", "r²SCAN puts grey tin, the reference for Sn, about 0.1 eV per atom too far below white tin, the metal (against the real difference in Mehl et al., arXiv:2010.07168). So a metal's formation energy can be about 0.1 eV too high for each Sn atom, as our fit to measured intermetallics also finds, with a wide scatter. That changes its energy above the hull only where elemental Sn is a competing phase."], "caution": "Some of these results are doubtful; see the notes after them.", "values": {"formation_energy_eV_per_atom": 0.0, "energy_above_hull_meV_per_atom": 0, "cohesive_energy_eV_per_atom": 3.26, "band_gap_eV": 0.0, "states_at_fermi_level_per_eV_per_atom": 0.015, "unenhanced_sommerfeld_coefficient_mJ_per_K2_per_mol_of_atoms": 0.03, "density_g_per_cm3": 5.57, "volume_Å3_per_atom": 35.39, "magnetic_order": "none", "band_gap_with_spin_orbit_eV": 0.0, "states_at_fermi_level_with_spin_orbit_per_eV_per_atom": 0.013, "dimensions_of_bonding": 3, "is_polar": false, "nearest_neighbours_Å": {"Sn–Sn": 2.84}, "neighbours": {"Sn": "4 Sn at 2.84 Å [tetrahedron]"}}, "measured": ["Measured at an unlisted temperature: a = 6.491 Å (Wyckoff, Crystal Structures, volume 1, 1963; COD 9008568). The relaxed volume is 3.5% larger.", "The measured band gap is 0 eV, at an unstated temperature, taken here to be of the form with space group Fd-3m (quoted by Michalcová et al., Nanomaterials, 2026).", "The measured distance between the levels that may invert is −0.413 eV, at low temperatures, by magnetoreflection (quoted by Jiang et al., arXiv:1406.0448, 2014).", "The measured topological class is that of a semimetal whose bands touch (quoted by Michalcová et al., Nanomaterials, 2026).", "The measured spin–orbit splitting of the valence-band top is 0.8 eV (quoted by Eales et al., Scientific Reports, 2019).", "The measured electron mass is 0.024 mₑ, at liquid-helium temperatures, from oscillations of the magnetoresistance, on single crystals (Hinkley and Ewald, Physical Review, 1964).", "The measured heat capacity is 25.8 J/(K·mol of atoms), at 298.15 K (quoted by the CRC Handbook of Chemistry and Physics, 2000).", "The measured standard entropy is 44.1 J/(K·mol of atoms), at 298.15 K (quoted by the CRC Handbook of Chemistry and Physics, 2000).", "The measured linear thermal expansion is 4.7 × 10⁻⁶/K, from −130 °C to room temperature, by x-ray diffraction, on a powder (Thewlis and Davey, Nature, 1954).", "The measured highest Raman-active phonon that isn't an LO mode is 198 cm⁻¹, at room temperature, by Raman spectroscopy, on a film (Vail et al., arXiv:1903.06723, 2019).", "The measured electronic permittivity is 24, between 100 and 300 K, by ellipsometry, on an epitaxial film (Carrasco et al., Applied Physics Letters, 2018).", "The measured isomer shift of its Sn atoms is 2.02 mm/s, against SnO₂ (quoted by Velten, thesis, 2021).", "The measured elastic constant C₁₁ is 69 GPa, from a few phonon frequencies (quoted by Tanner et al., arXiv:2110.11888, 2021).", "A measured gap includes the effects of vibrations and of spin–orbit coupling, which usually narrow it, and an optical one is lower again by the exciton's binding. Where the gap is indirect, a value that isn't said to be direct or indirect may be the lowest direct gap.", "Measured on Sn (I41/amd): Sommerfeld coefficient 1.78 mJ/(K² mol of atoms) (from the heat capacity).", "Measured on Sn (β (white), I41/amd): Sommerfeld coefficient 1.78 mJ/(K²·mol of atoms).", "Measured: band gap 0.0 eV (α (gray tin), zero-gap).", "Measured: cohesive energy 3.12 eV per atom (α).", "Measured: cohesive energy 303 kJ/mol (diamond structure).", "Measured: density 5.75 g/cm³ (grey tin, 293 K).", "Measured: density 5.75 g/cm³ (grey, diamond, 298 K).", "Measured: density 5.8 g/cm³ (gray tin, diamond type).", "Measured: formation enthalpy -2.1 kJ/mol (grey, 298 K).", "Measured: formation enthalpy -2.09 kJ/mol (grey tin, 298 K, relative to white tin).", "Measured: volume 34.19 Å³/atom (diffraction)."], "structure": {"origin_choice": 2, "cell": {"a": 6.566}, "sites": [["Sn", "8a", 0.125, 0.125, 0.125]], "relaxed_in": "r²SCAN", "before_relaxation": {"source": "a measured one from the Crystallography Open Database", "space_group": "Fd-3m", "origin_choice": 2, "cell": {"a": 6.491}, "sites": [["Sn", "8a", 0.125, 0.125, 0.125]]}}, "notes_on_the_results": {"notes": ["The states at the Fermi level are averaged over about 0.1 eV. The mesh of k-points doesn't resolve so few, so they and the Sommerfeld coefficient are only rough.", "Learned potentials relaxed some other structures of this formula and put them higher, and DFT didn't calculate them. The nearest are in space groups Pm-3n, I4_1/amd and I4/mmm, and are estimated to lie about 60, 130 and 220 meV per atom higher.", "The relaxed crystal is itself among the listed phases, one from the Materials Project, and the Materials Project or the COD lists a sample in its space group.", "No moments survive from a start with parallel spins.", "Any gap is under 0.05 eV, as the valence and conduction bands touch or nearly do.", "With spin–orbit coupling it has no gap, as the valence and conduction bands overlap by at least 0.15 eV. Without it there is none, as they touch.", "Its bands, in r²SCAN, touch or overlap only slightly, and that functional can close a real gap."]}, "run_times": {"relaxation_and_ground_state": ["r²SCAN single point (2 atoms, 5×5×5 k-mesh, spin-polarised): 3 s on 4 vCPUs (Intel Xeon).", "r²SCAN relaxation, 2 runs (2 atoms): 5 s (14×14×14 k-mesh, 2 steps) and 8 s (11×11×11 k-mesh, 4 steps) on 4 vCPUs (Intel Xeon).", "r²SCAN single point with band energies, 4 runs (2 atoms, 9×9×9 k-mesh): from 2 s (bands at 9 k-points) to 7 s (bands at 332 k-points) on 4 vCPUs (Intel Xeon), summing to 16 s.", "r²SCAN single point with density of states (2 atoms, 2,000 k-points): 8 s on 4 vCPUs (Intel Xeon).", "r²SCAN+SOC single point with density of states (2 atoms, 2,000 k-points): 24 s on 4 vCPUs (Intel Xeon).", "r²SCAN+SOC single point with band energies (2 atoms, 2,000 k-points, bands at 8 k-points): 20 s on 4 vCPUs (Intel Xeon).", "Together these used 5.6 vCPU-minutes."]}}